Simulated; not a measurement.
{"title": "Diffusion of Ge through WSi₂, by Si vacancies", "series": ["Ge in silicides, on a non-metal's site", "Guests in WSi₂, on the Si site"], "method": "Plane-wave PAW DFT in our DFT code, in a neutral periodic cell of the ideal crystal, of fixed size, at 0 K, with no zero-point energy or spin–orbit coupling. The learned potential PET-OMat-S 1.0 proposed starting structures, and gives none of the values. r²SCAN relaxed them with quicker settings: a 2×2×2 k-mesh, a smearing of 0.2 eV, coarser grids, larger cores for a host's late metals, and plane waves that fade out around 390 eV. r²SCAN's energies are single points at those structures, on a 5×5×5 mesh (interpolated from a coarser one) with that cutoff at 390 eV and a search for lower electronic and magnetic states, and are extrapolated from a smearing of 0.1 eV to none. PBEsol, RPBE and optB86b-vdW gave single points on the coarse mesh, with spin only where r²SCAN has moments and with those structures stretched to each one's own lattice, and take r²SCAN's correction for the mesh.", "search": "The potential found 13 forms and tried 43 paths between them. r²SCAN then made 8 relaxations, screened the saddles that could matter by single points, and made 3 climbing-image elastic bands, from bent starts. No saddle's vibrations were calculated. The search allows one vacancy, within 4.7 Å of the guest, and at most one host atom on a wrong site, so it leaves out clusters of vacancies. This is diffusion through the perfect lattice, while in a real film grain boundaries are often much faster.", "definitions": "The migration barrier is the highest saddle of the lowest path found on which the guest can travel without end, over the defect's lowest form. The pair has to travel as a whole, so the vacancy must also get round the guest, or leave it and come back. A binding energy is positive where the two attract. The activation energies are the highest saddle over the lone guest on its site, with and without the cost of making the vacancy, and hold at low temperature while few guests are paired. But where a vacancy costs less than the binding energy, most guests on these sites are paired in equilibrium, so the one with equilibrium vacancies counts from the pair, and equals the migration barrier. Clusters aren't allowed for. A guest that prefers another sort of site has to pay that difference too. A removed host atom goes to a reservoir at either of two limits. Each is where the host meets that pure element (body-centred cubic W; diamond-cubic Si) or, if that comes first, where the other element's vacancies cost nothing. Each method has its own limits, which are named as in r²SCAN. These are outer bounds, which ignore antisites, the host's other compounds and any that the guest would form. A relaxation volume is by how much the defect would swell the crystal at a fixed shape (which the bulk modulus also assumes), and directions are on the conventional cell's three axes.", "known_errors": "That misses our mark for the values. The other functionals erred alike. The cell's size and the search's limits explain a part. The rest, which wasn't tested, is probably that real samples are off stoichiometry, and diffuse by clusters of defects or along boundaries. So diffusion in a real film may be many decades faster. The barrier wasn't checked apart from the other terms. In tests, a final mesh 1.6 times as dense moved 9 barriers by 0.01 eV on average (0.4% of their size, and 0.03 eV at most), and 21 vacancies' formation energies by 0.03 eV on average (1.4% of their size, and 0.13 eV at most). Cells of twice the size moved 14 barriers by 0.09 eV on average (3.0% of their size, and 0.39 eV at most), and 12 vacancies' formation energies by 0.07 eV on average (2.3% of their size, and 0.29 eV at most). VASP in our DFT code's place moved 7 barriers by 0.01 eV on average (0.3% of their size, and 0.02 eV at most), and 4 vacancies' formation energies by 0.01 eV on average (0.3% of their size, and 0.02 eV at most). The search can miss a lower path or form. Of 53 routes that a test searched again, twice as hard and with other potentials, 4 ended with a saddle or a resting form over 0.1 eV lower, and 2 with one that much higher, by up to 23% of the barrier. Binding energies are less sure in proportion. The denser mesh moved 7 of them by 0.03 eV on average (9% of their size, and 0.06 eV at most), and the larger cells moved 10 by 0.04 eV (10%, and 0.14 eV at most).", "host": {"name": "WSi₂", "structure": "tetragonal MoSi₂ type", "space_group": "I4/mmm (139)", "r²SCAN lattice constants, Å": [3.212, 3.212, 7.804], "r²SCAN bulk modulus, GPa": 234, "supercell": "192 sites, at least 15.03 Å from their images", "formation energy, eV per atom": {"r²SCAN": -0.31, "PBEsol": -0.45, "RPBE": -0.3, "optB86b-vdW": -0.31}, "r²SCAN mean Bader charges, e": {"W": 0.09, "Si": -0.04}, "r²SCAN chemical potentials, in eV from the pure elements'": {"Si-rich": {"W": -0.94, "Si": 0.0}}}, "values": {"migration barrier, eV": {"r²SCAN": 0.81, "PBEsol": 0.81, "RPBE": 0.75, "optB86b-vdW": 0.73}, "vacancy's formation energy, eV": {"against pure Si": {"PBEsol": 2.3, "RPBE": 1.8, "optB86b-vdW": 1.94}, "Si-rich": {"PBEsol": 2.3, "RPBE": 1.8, "optB86b-vdW": 1.94}}, "activation energy with equilibrium vacancies, eV": {"Si-rich": {"r²SCAN": 2.61, "PBEsol": 2.92, "RPBE": 2.35, "optB86b-vdW": 2.48}}, "binding energy of the lowest pair, eV": {"r²SCAN": 0.22, "PBEsol": 0.19, "RPBE": 0.2, "optB86b-vdW": 0.19}, "activation energy at a fixed concentration of vacancies, eV": {"r²SCAN": 0.59, "PBEsol": 0.62, "RPBE": 0.54, "optB86b-vdW": 0.54}, "r²SCAN binding energy of a pair 4.51 Å apart, partly with the quicker settings, eV": 0.0, "the path's highest hop that moves the guest": {"in which": "the guest moves 2.21 Å", "its top over the lowest pair, eV": {"r²SCAN": 0.57, "PBEsol": 0.55, "RPBE": 0.48, "optB86b-vdW": 0.49}}, "directions": "That barrier is for travel within the (0 0 1) plane or any equivalent. A vacancy that goes further than 4.7 Å from the guest wasn't tried, and might open more directions at that barrier.", "migration barrier in all three dimensions (an upper bound), eV": {"r²SCAN": 1.52, "PBEsol": 1.41, "RPBE": 1.33, "optB86b-vdW": 1.24}}, "rates": {"about": "Each is log₁₀ of a rate in s⁻¹, as ν exp(−E/kT) with that functional's energy. ν is 4.9 THz, the frequency in a sine-shaped well of the limiting hop's r²SCAN height, length and mass. That leaves out the entropy and the number of equivalent hops, which can add two or more decades, and an error of 0.1 eV is 0.75 decades at 400 °C.", "one pair's passages over the highest saddle": {"100 °C": {"r²SCAN": 1.7, "PBEsol": 1.8, "RPBE": 2.6, "optB86b-vdW": 2.8}, "400 °C": {"r²SCAN": 6.6, "PBEsol": 6.7, "RPBE": 7.1, "optB86b-vdW": 7.2}, "800 °C": {"r²SCAN": 8.9, "PBEsol": 8.9, "RPBE": 9.2, "optB86b-vdW": 9.3}}}, "the lowest form, in r²SCAN": {"form": "The guest is on a site of Si, 0.17 Å from its centre. Empty site: Si (2.4 Å from the guest).", "guest's nearest atoms' distances, Å": {"W": [2.6, 2.6, 2.6, 2.6, 2.78], "Si": [2.72, 2.72, 2.72, 2.72, 3.21, 3.21, 3.21, 3.21]}, "guest's Bader charge, e": -0.25, "guest's Bader volume, Å³": 15.2, "guest's moment, μB": 0.0, "relaxation volume, Å³": 0.0, "atoms around the guest (x y z from it, Å)": "W -1.67 -1.67 1.09; W 1.67 -1.67 1.09; W 1.67 1.67 1.09; W -1.67 1.67 1.09; Si -1.61 -1.61 -1.49; Si 1.61 -1.61 -1.49; Si -1.61 1.61 -1.49; Si 1.61 1.61 -1.49; W 0.00 0.00 -2.78; Si 0.00 3.20 -0.17; Si 0.00 -3.20 -0.17; Si 3.20 0.00 -0.17; Si -3.20 0.00 -0.17"}, "the highest saddle, in r²SCAN": {"on a hop in which": "an atom of Si moves 2.34 Å", "that atom's nearest atoms' distances, Å": {"W": [2.37, 2.39, 2.94, 3.06], "Si": [2.41, 2.43, 2.84], "Ge": [2.77]}, "guest's nearest atoms' distances, Å": {"Si": [2.6, 2.61, 2.65, 2.71, 2.77, 3.11, 3.26, 3.28], "W": [2.62, 2.63, 2.66, 2.68, 2.74]}, "guest's Bader charge, e": -0.2, "guest's Bader volume, Å³": 14.2, "guest's moment, μB": 0.0, "relaxation volume, Å³": 2.0}, "path": {"about": "Energies here are r²SCAN's with the quicker settings, over form A, which is the lowest with the final ones. These hops can be repeated without end, and each round advances the guest by 1.61 Å along [1 0 0] on average.", "forms": {"A": {"energy, eV": 0.0, "form": "The guest is on a site of Si, 0.17 Å from its centre. Empty site: Si (2.4 Å from the guest)."}, "B": {"energy, eV": 0.05, "form": "The guest is on a site of Si, 0.21 Å from its centre. Empty site: Si (2.4 Å from the guest)."}, "C": {"energy, eV": 0.22, "form": "The guest is on a site of Si, 0.07 Å from its centre. Empty site: Si (3.1 Å from the guest)."}}, "hops": [{"from": "B", "to": "C", "in which": "an atom of Si moves 2.34 Å", "top, eV": 0.82}, {"from": "C", "to": "B", "in which": "an atom of Si moves 2.34 Å", "top, eV": 0.82}, {"from": "B", "to": "B", "in which": "the guest moves 2.21 Å", "top, eV": 0.59}]}, "run_times": ["r²SCAN relaxation of the perfect supercell, in our DFT code (192 atoms): 130 s on 16 vCPUs (AMD EPYC).", "r²SCAN single points at the full cutoff, on the fine mesh with a search for lower electronic states, and on the coarse mesh, in our DFT code, 8 runs (191 to 192 atoms): 506 to 1,215 s each on 32 vCPUs (AMD EPYC, Intel Xeon).", "single points in PBEsol, RPBE, optB86b-vdW, in our DFT code, 4 runs (191 to 192 atoms): 189 to 1,159 s each on 8 vCPUs (AMD EPYC).", "relaxations of a reference crystal or molecule in each functional, in our DFT code, 8 runs (1 to 8 atoms): 4 to 53 s each on 8 vCPUs (AMD EPYC).", "a search for forms and paths with the learned potential PET-OMat-S 1.0, which only proposes structures (191 atoms): 483 s on 8 vCPUs (Intel Xeon).", "a stretch of the search for the lowest path, which is many r²SCAN relaxations and elastic bands, in our DFT code (191 atoms): 1,628 s on 16 vCPUs (AMD EPYC).", "a search for single sites' forms with the learned potential PET-OMat-S 1.0, which only proposes structures, 2 runs (191 to 192 atoms): 90 to 248 s each on 4 vCPUs (AMD EPYC, Intel Xeon).", "r²SCAN relaxations of one site, in our DFT code, 2 runs (191 to 192 atoms): 106 to 141 s each on 8 vCPUs (AMD EPYC)."]}